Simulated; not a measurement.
{"formula": "BiSe2", "space_group": "C2/m", "property": "dielectric response", "method": {"name": "r²SCAN perturbation theory for the field, and r²SCAN+rVV10 finite displacements for the vibrations, at 0 K", "program": "dft", "known_error": "In our tests of r²SCAN on salts of Pb or Bi, without spin–orbit coupling, the static permittivity was typically 17% from the measured one and up to 68% (12 crystals), and the electronic permittivity was typically 26% too low where it was over 10 (6 crystals)."}, "notes": ["The indices and the reflectance, at normal incidence, hold well below the gap and above the vibrations, and the polarisability is by Clausius and Mossotti's relation. A single permittivity is a mean over directions, and the single index and the reflectance follow from the mean electronic permittivity. The principal indices are listed lowest first, and the birefringence is their spread.", "Tensors have x along a and y in the plane of a and b, and a Born tensor is that of the atom at its site's listed position, with a row for each direction of the field. An element's sites are numbered in the structure's order.", "The listed frequencies are harmonic, at Γ and transverse, with each degenerate set given once. Stability away from Γ wasn't calculated.", "The remaining notes are on the crystal's structure and ground state.", "A crystal with this formula and space group has been made, but this one began from another, predicted structure, and needn't have the same arrangement of atoms.", "The ground state's two gaps alone don't show whether spin–orbit coupling has inverted the bands.", "Without spin–orbit coupling, the gap in r²SCAN+rVV10 of a compound of Pb, Bi or Po can be far wider than the real one, as it is in PbTe and Bi₂Te₃.", "With spin–orbit coupling a gap in r²SCAN+rVV10 is usually too narrow, unless the bands are inverted, so it needn't be nearer the real one than the gap without."], "caution": "Some of these results are doubtful; see the notes after them.", "values": {"static_permittivity": 53.7, "electronic_permittivity": 15.8, "ionic_permittivity": 37.9, "refractive_index": 3.97, "principal_refractive_indices": [3.755, 3.832, 4.313], "birefringence": 0.557, "reflectance_below_the_gap": 0.358, "electronic_polarisability_Å3_per_formula_unit": 17.0, "static_permittivity_tensor": [[28.2, 0, -16.3], [0, 30.6, 0], [-16.3, 0, 102]], "electronic_permittivity_tensor": [[15.8, 0, -1.8], [0, 14.1, 0], [-1.8, 0, 17.4]], "born_charges_e": [{"site": "Bi", "mean": 5.62, "tensor": [[4.63, 0, -0.46], [0, 5.26, 0], [-0.79, 0, 6.96]]}, {"site": "Se1", "mean": -3.42, "tensor": [[-3.47, 0, 0.31], [0, -3.36, 0], [0.97, 0, -3.43]]}, {"site": "Se2", "mean": -2.2, "tensor": [[-1.16, 0, 0.16], [0, -1.9, 0], [-0.18, 0, -3.52]]}], "infrared_active_frequencies_cm-1": [61, 89, 95, 124, 129, 143], "permittivity_that_each_adds": [29.1, 0.88, 3.65, 1.84, 1.68, 0.73], "other_optical_frequencies_cm-1": [34, 38, 94, 112, 120, 124, 133, 151, 284], "highest_polar_longitudinal_frequency_cm-1": 165}, "structure": {"cell": {"a": 9.819, "b": 4.335, "c": 8.095, "beta": 94.78}, "sites": [["Bi", "4i", 0.1917, 0, 0.2197], ["Se", "4i", 0.1305, 0, 0.8544], ["Se", "4i", 0.3869, 0, 0.5338]], "relaxed_in": "r²SCAN+rVV10", "starting_structure": "a calculated one from the Alexandria database"}, "ground_state": {"method": "r²SCAN+rVV10", "program": "dft", "energy_above_hull_meV_per_atom": 76, "magnetic_order": "none"}, "notes_on_the_results": {"notes": ["The least direct gap is only 0.76 eV in r²SCAN+rVV10, whose gaps are usually too narrow, and spin–orbit coupling is left out, so the electronic permittivity and the figures that follow from it may be far off.", "Of the 37.9 that the ions add to the mean permittivity, 29.1 comes from the vibration at 61 cm⁻¹ (kinetic energy 58% Se and 42% Bi) and 3.65 from that at 95 cm⁻¹ (68% Se and 32% Bi). The polar vibrations' mean frequency, weighted by what each adds and taken over inverse squares, is 66 cm⁻¹.", "The lowest optical vibration's kinetic energy is 73% Bi and 27% Se, and the highest one's 100% Se.", "Spin–orbit coupling may invert the bands, and these values, which leave it out, could then be far off.", "The structure's symmetry forbids piezoelectricity.", "The remaining notes are on the crystal's structure and ground state.", "Another structure of this formula, one from the Materials Project in space group C2/m too but with its atoms arranged differently, lies 61 meV per atom below the crystal."]}, "run_times": {"this_property": ["r²SCAN+rVV10 finite-difference Γ-point phonons with their ground state (6 atoms, 240 k-points): 2.5 min on 16 vCPUs (Intel Xeon).", "r²SCAN DFPT permittivity and Born charges with their ground state (6 atoms, 240 k-points, further k-points of its own for the field's response): 63 s on 16 vCPUs (AMD EPYC).", "Together these used 56 vCPU-minutes."]}}